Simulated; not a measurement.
{"formula": "Rb(H2SeO3)(HSeO3)", "space_group": "P2_12_12_1", "property": "lattice thermal conductivity", "of": {"temperature_K": 300}, "method": {"name": "harmonic phonons by finite displacements in r²SCAN", "program": "Our DFT code for the forces and phonopy 4.13 for the interpolation, with our own scripts for the force constants and sums", "known_error": "In our tests of r²SCAN, 11 of 136 crystals with a measured structure had an imaginary mode, and in 7 crystals whose lowest mode was at 20i to 73i cm⁻¹, VASP's lay within 9 cm⁻¹ of it."}, "notes": ["Wavevectors q are in the reciprocal axes of the conventional cell.", "The remaining notes are on the crystal's structure and ground state.", "The gap in r²SCAN is typically 20 to 30% too narrow, by our tests."], "caution": "The crystal's structure or ground state is in some doubt; see the notes after the results.", "structure": {"cell": {"a": 5.941, "b": 6.268, "c": 17.84}, "sites": [["Rb", "4a", 0.016, 0.0224, 0.3341], ["H", "4a", 0.0269, 0.2485, 0.7174], ["H", "4a", 0.1502, 0.0416, 0.1375], ["H", "4a", 0.2275, 0.7041, 0.5158], ["Se", "4a", 0.0215, 0.9171, 0.9945], ["Se", "4a", 0.0378, 0.4476, 0.8557], ["O", "4a", 0.0276, 0.4461, 0.4129], ["O", "4a", 0.055, 0.72, 0.8311], ["O", "4a", 0.1742, 0.3234, 0.7879], ["O", "4a", 0.2053, 0.5654, 0.5444], ["O", "4a", 0.2389, 0.9025, 0.6773], ["O", "4a", 0.2437, 0.0721, 0.9769]], "relaxed_in": "r²SCAN", "starting_structure": "a measured one from the Crystallography Open Database"}, "values": {"conductivity_W_per_m_K": null}, "ground_state": {"method": "r²SCAN", "program": "our DFT code", "energy_above_hull_meV_per_atom": 0, "magnetic_order": "none"}, "notes_on_the_results": {"notes": ["No conductivity was calculated, since the Boltzmann equation needs every phonon to be real.", "There are imaginary modes at 2 of the 8 wavevectors that were calculated. The lowest calculated mode is 25i cm⁻¹ at q = (0, 1/2, 0). It has 70% of its kinetic energy on O and 26% on Se. So the crystal would distort at 0 K, unless zero-point motion prevents it. Heat can make such a structure stable, which harmonic phonons can't show.", "The remaining notes are on the crystal's structure and ground state.", "Learned potentials relaxed some other structures of this formula and put them higher, and DFT didn't calculate them, so one may still be lower."]}, "run_times": {"this_property": ["Our DFT code, r²SCAN single point, 326 runs: from 18 s (48 atoms, 32 k-points) to 3.0 min (96 atoms, 16 k-points) on 16 vCPUs (Intel Xeon), summing to 5.7 h.", "Our DFT code, r²SCAN DFPT permittivity and Born charges with their ground state (48 atoms, 18 k-points, further k-points of its own for the field's response): 78 s on 16 vCPUs (Intel Xeon).", "phonopy, phonon spectrum and thermal properties from given force constants (48 atoms): 10 s on 4 vCPUs (AMD EPYC).", "phonopy, phonon density of states from given force constants (48 atoms): 4 s on 4 vCPUs (AMD EPYC).", "Together these used 92 vCPU-hours."]}}